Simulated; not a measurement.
{"formula": "Ba3MgGeN4", "space_group": "Pnna", "property": "elastic stiffness", "method": {"name": "r²SCAN, from the stresses under strains of about 1% with the atoms relaxed, at 0 K", "program": "dft", "known_error": "In our tests of r²SCAN on semiconductors and insulators without moments, the bulk modulus was typically 6% from the measured one (167 crystals), and the shear modulus 4%, mostly too high (57)."}, "notes": ["The constants are the independent ones, in Voigt's notation, with x along a and y in the plane of a and b.", "The first three moduli are a polycrystal's, as Hill's means of Reuss's and Voigt's bounds, and they give the sound speeds and the Debye temperature. The hydrostatic bulk modulus is a single crystal's, in the limit of zero pressure. The minimum conductivity is Cahill's estimate of what vibrations alone would carry in the same solid fully disordered, at high temperature, and isn't the crystal's.", "An elastically stable crystal can still have unstable vibrations.", "The remaining notes are on the crystal's structure and ground state.", "The gap in r²SCAN is typically 20 to 30% too narrow, by our tests."], "values": {"bulk_modulus_GPa": 70.9, "shear_modulus_GPa": 32.5, "young_modulus_GPa": 84.6, "poisson_ratio": 0.3, "elastically_stable": true, "elastic_constants_GPa": {"C11": 132, "C12": 41.5, "C13": 59.0, "C22": 160, "C23": 19.2, "C33": 113, "C44": 22.8, "C55": 26.7, "C66": 28.4}, "density_g_per_cm3": 5.63, "hydrostatic_bulk_modulus_GPa": 70.1, "bulk_modulus_bounds_GPa": [70.1, 71.6], "shear_modulus_bounds_GPa": [30.4, 34.6], "universal_anisotropy_index": 0.73, "bulk_over_shear_modulus": 2.18, "young_moduli_along_x_y_z_GPa": [94.9, 147, 86.6], "linear_compressibilities_along_x_y_z_per_TPa": [3.28, 4.62, 6.35], "longitudinal_sound_speed_km_per_s": 4.5, "transverse_sound_speed_km_per_s": 2.4, "mean_sound_speed_km_per_s": 2.68, "debye_temperature_K": 302, "minimum_lattice_thermal_conductivity_W_per_m_K": 0.74}, "structure": {"cell": {"a": 6.217, "b": 10.576, "c": 10.141}, "sites": [["Ba", "4c", 0.25, 0, 0.0904], ["Ba", "8e", 0.1147, 0.1558, 0.41], ["Mg", "4d", 0.6618, 0.25, 0.25], ["Ge", "4c", 0.25, 0, 0.7666], ["N", "8e", 0.0282, 0.0838, 0.6661], ["N", "8e", 0.1315, 0.6352, 0.6334]], "relaxed_in": "r²SCAN", "starting_structure": "a calculated one from the Materials Project"}, "ground_state": {"method": "r²SCAN", "program": "dft", "energy_above_hull_meV_per_atom": 0, "magnetic_order": "none"}, "run_times": {"this_property": ["r²SCAN relaxation in a fixed cell for the elastic constants, 7 runs (36 atoms, 45 k-points): from 22 s (2 steps) to 65 s (5 steps) on 16 vCPUs (AMD EPYC), summing to 5.6 min."]}}